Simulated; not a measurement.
{"formula": "KAgSO4", "space_group": "P31c", "property": "relaxed structure and formation energy", "method": {"name": "r²SCAN", "program": "dft", "known_error": "On oxides and halides in our tests, it missed measured formation enthalpies by 0.07 eV per atom and volumes by 1% on average. Its competing phases and elements may have used any of our builds. Put on one zero, their energies agreed within 0.13 meV per atom in nine of ten, but about one magnetic run in fifty ended in another state."}, "notes": ["A learned potential took the relaxation's first steps, and DFT finished it. No distortion of lower symmetry was looked for, except any that an order of spins or orbitals brings, so the crystal may be unstable against one.", "The hull is built from a list of measured and predicted phases of these elements, in the same method. Most of those were relaxed by a learned potential and then loosely by DFT, which in a few left the potential's cell as it was.", "In our tests the cohesive energies of 22 transition metals missed by 0.4 eV per atom on average, and a compound carries its elements' errors in proportion.", "A label such as O1 counts that element's sites, in the structure's order.", "The formation energy is relative to bcc K, fcc Ag, orthorhombic S₈ and O₂ molecules.", "Our list of phases has no other structure of this formula, so none was compared.", "r²SCAN puts Cu's and Ag's filled d levels too high, so such a compound's gap is typically 0.8 to 1.5 eV too narrow, and can close."], "values": {"formation_energy_eV_per_atom": -1.488, "energy_above_hull_meV_per_atom": 29, "cohesive_energy_eV_per_atom": 4.06, "band_gap_eV": 3.1, "gap_is_direct": false, "least_direct_gap_eV": 3.58, "density_g_per_cm3": 3.56, "volume_Å3_per_atom": 16.17, "magnetic_order": "none", "dimensions_of_bonding": 3, "is_polar": true, "nearest_neighbours_Å": {"S–O": 1.47, "Ag–O": 2.32, "K–O": 2.82}, "neighbours": {"K": "9 O (3 at 2.82, 3 at 2.94 and 3 at 3.15 Å)", "Ag": "4 O (3 at 2.32 and 1 at 2.41 Å) [AgO₄, with angles of 91 and 120°]", "S": "4 O (1 at 1.47 and 3 at 1.49 Å)", "O1": "1 S at 1.47 Å, 1 Ag at 2.41 Å (S–O–Ag 180°) and 3 K at 3.15 Å", "O2": "1 S at 1.49 Å, 1 Ag at 2.32 Å (S–O–Ag 112°) and 2 K at 2.82 and 2.94 Å"}, "shortest_distances_of_other_pairs_Å": {"K–Ag": 3.77}, "lowest_mixture_of_other_formulas": [{"formula": "Ag2SO4", "space_group": "Fddd", "share_of_atoms": 0.5, "formation_energy_eV_per_atom": -0.986, "structure_is_from": "the Materials Project"}, {"formula": "K2SO4", "space_group": "Pnma", "share_of_atoms": 0.5, "formation_energy_eV_per_atom": -2.047, "structure_is_from": "the Materials Project"}], "energy_above_that_mixture_meV_per_atom": 29}, "structure": {"cell": {"a": 5.429, "c": 8.871}, "sites": [["K", "2a", 0, 0, 0], ["Ag", "2b", "1/3", "2/3", 0.2355], ["S", "2b", "1/3", "2/3", 0.7977], ["O", "2b", "1/3", "2/3", 0.9639], ["O", "6c", 0.115, 0.3812, 0.7414]], "relaxed_in": "r²SCAN", "before_relaxation": {"source": "a calculated one, made by putting other elements into a structure from the Materials Project or the Crystallography Open Database and relaxing it with the learned potential PET-OMat", "space_group": "P31c", "cell": {"a": 5.521, "c": 9.192}, "sites": [["K", "2a", 0, 0, 0], ["Ag", "2b", "1/3", "2/3", 0.2254], ["S", "2b", "1/3", "2/3", 0.7937], ["O", "2b", "1/3", "2/3", 0.9552], ["O", "6c", 0.111, 0.3864, 0.7383]]}}, "notes_on_the_results": {"notes": ["Through its 4 O, Ag shares corners with 4 S. Through its 4 O, S shares corners with 4 Ag. That count leaves out K.", "No moments survive from a start with parallel spins.", "The band gap is indirect, from M to Γ. The least direct gap lies at Γ."]}, "run_times": {"relaxation_and_ground_state": ["The learned potential PET-MAD, first guess at the structure, which DFT may not use (14 atoms): 11 s on 4 vCPUs (Intel Xeon).", "r²SCAN single point, 2 runs (14 atoms): 22 s (48 k-points, spin-polarised) and 26 s (245 k-points) on 4 vCPUs (Intel Xeon).", "r²SCAN relaxation (14 atoms, 48 k-points, 6 steps): 27 s on 4 vCPUs (Intel Xeon).", "r²SCAN single point with band energies, 2 runs (14 atoms, 48 k-points): 16 s (bands at 9 k-points) and 30 s (bands at 52 k-points) on 4 vCPUs (Intel Xeon).", "Together these used 8.8 vCPU-minutes."]}}